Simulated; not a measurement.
{"formula": "LaTeF", "space_group": "P-6m2", "property": "Bader charges", "method": {"name": "r²SCAN, with Bader's analysis of the density", "program": "our DFT code", "known_error": "In our tests on over 100 crystals, our DFT code's and VASP's mean charges of an element differed by 0.01 e in the median, and by about 0.3 e at most, in perchlorates, where our DFT code's match a calculation with all the electrons."}, "notes": ["A Bader charge is not an oxidation state: in a salt it's usually smaller, and in an alloy it also counts how the atoms share the space.", "Our own script averages the atoms' charges, and gives any maximum of the density on a bond between two like atoms of a non-metal or metalloid to those atoms.", "The values leave out spin–orbit coupling.", "The remaining notes are on the crystal's structure and ground state.", "With spin–orbit coupling a gap in r²SCAN is usually too narrow, so it needn't be nearer the real one than the gap without."], "values": {"mean_charges_e": {"La": 1.99, "Te": -1.15, "F": -0.84}, "mean_basin_volumes_Å3": {"La": 20.6, "Te": 39.8, "F": 12.7}}, "structure": {"cell": {"a": 4.307, "c": 4.554}, "sites": [["La", "1a", 0, 0, 0], ["Te", "1d", "1/3", "2/3", 0.5], ["F", "1e", "2/3", "1/3", 0]], "relaxed_in": "r²SCAN", "starting_structure": "a calculated one from the Alexandria database"}, "ground_state": {"method": "r²SCAN", "program": "our DFT code", "energy_above_hull_meV_per_atom": 0, "magnetic_order": "none"}, "notes_on_the_results": {"notes": ["The remaining notes are on the crystal's structure and ground state.", "At its size, the gap in r²SCAN is typically 20 to 40% too narrow, by our tests, and can be under half the real one."]}, "run_times": {"this_property": ["Our DFT code, r²SCAN single point with Bader charges (3 atoms, 648 k-points): 7 s on 4 vCPUs (AMD EPYC)."]}}